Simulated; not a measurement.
{"formula": "Ag2GeTeO6", "space_group": "R3", "property": "spin–orbit splittings at the band edges", "method": {"name": "r²SCAN with spin–orbit coupling", "program": "dft", "known_error": "In our tests on 11 semiconductors with no atom heavier than tellurium, r²SCAN's split-off energies were typically 5% under the measured ones (in Carrier and Wei, arXiv:cond-mat/0403409), while its gaps are usually too narrow, and its spin splittings have had only one test against measurement (Sakano et al., arXiv:1205.3005)."}, "notes": ["The bands, and so the gap, were made self-consistent with spin–orbit coupling, with no atom moved.", "Coordinates of k are in the reciprocal axes of the conventional cell.", "The remaining notes are on the crystal's structure and ground state.", "r²SCAN puts Cu's and Ag's filled d levels too high, so such a compound's gap is typically 0.8 to 1.5 eV too narrow, and can close."], "values": {"r²SCAN_gap_without_the_coupling_eV": 0.84, "r²SCAN_gap_with_the_coupling_eV": 0.8, "valence_top_at": "near k = (0.25, −0.08, 0.46)", "conduction_bottom_at": "Γ", "valence_spin_splitting_meV": 5, "conduction_spin_splitting_meV": 0, "conduction_spin_splitting_coefficient_α_eV_Å": "under 0.05"}, "structure": {"cell": {"a": 5.115, "c": 17.043}, "sites": [["Ag", "3a", 0, 0, 0], ["Ag", "3a", 0, 0, 0.2862], ["Ge", "3a", 0, 0, 0.4788], ["Te", "3a", 0, 0, 0.8062], ["O", "9b", 0.0096, 0.3891, 0.0786], ["O", "9b", 0.0504, 0.7169, 0.5388]], "relaxed_in": "r²SCAN", "starting_structure": "a calculated one, made by putting other elements into a structure from the Materials Project or the Crystallography Open Database and relaxing it with the learned potential PET-OMat"}, "ground_state": {"method": "r²SCAN", "program": "dft", "energy_above_hull_meV_per_atom": 0, "magnetic_order": "none"}, "notes_on_the_results": {"notes": ["Without the coupling, neither edge is a threefold level that lies clear of the other bands, so no split-off energy is given.", "Spins at the valence edge: the band's two branches lie 5.3 meV apart. The edge is a valley away from the k-points at which time reversal makes them meet, so it has no linear coefficient.", "Spins at the conduction edge: the band's two branches lie within 1 meV of each other. Near Γ they have no splitting that is linear in k, or one with a coefficient under 0.05 eV Å. The fit gives about 0.013, which is too small to be resolved here."]}, "run_times": {"this_property": ["r²SCAN+SOC single point with band energies (10 atoms, 128 k-points, with a search for the band edges over many further k-points): 20 s on 16 vCPUs (AMD EPYC)."]}}